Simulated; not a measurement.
{"formula": "Fr2AgBiI6", "space_group": "Fm-3m", "property": "refractive index and optical absorption", "method": {"name": "r²SCAN+rVV10 by independent particles, moved to HSE06's gap, without excitons, local fields, phonons or spin–orbit coupling", "program": "dft", "known_error": "In our tests on 54 crystals with direct gaps over 1.2 eV, it missed the refractive index measured below the gap by 3% on average, while Abbe numbers were about a quarter too high, and absorption near the edge was often only half the measured."}, "notes": ["If p, d or f levels of Bi and I form a band edge, spin–orbit coupling mixes them, which can brighten a weak or forbidden transition, though not one that parity forbids.", "The onsets share the error of HSE06's gap. In our tests on 56 compounds of Tl, Pb or Bi, HSE06 without spin–orbit coupling missed the measured gap by 0.5 eV on average, and was usually too wide.", "The remaining notes are on the crystal's structure and ground state.", "Nearly all the compounds of Fr from which the hull is built are copies of like elements' compounds, so a missing competing phase is likelier than usual.", "r²SCAN+rVV10 puts Cu's and Ag's filled d levels too high, so such a compound's gap is typically 1 to 2 eV too narrow, and can close.", "With spin–orbit coupling a gap in r²SCAN+rVV10 is usually too narrow, so it needn't be nearer the real one than the gap without."], "caution": "Some of these results are doubtful; see the notes after them.", "values": {"refractive_index_at_long_wavelengths": 2.45, "electronic_permittivity": 6.01, "refractive_index_at_589_nm": 2.93, "abbe_number": null, "onset_of_direct_absorption_at_1_per_μm_eV": 2.38, "onset_above_band_gap_eV": 0.99, "onset_of_direct_absorption_at_10_per_μm_eV": 2.49, "direct_absorption_at_589_nm_per_μm": 0, "efficiency_of_an_ideal_solar_cell_0.5_μm_thick_by_direct_absorption_percent": 7.5}, "structure": {"cell": {"a": 12.039}, "sites": [["Fr", "8c", 0.25, 0.25, 0.25], ["Ag", "4a", 0, 0, 0], ["Bi", "4b", 0.5, 0.5, 0.5], ["I", "24e", 0.246, 0, 0]], "relaxed_in": "r²SCAN+rVV10", "starting_structure": "a guess, made by putting other elements into another crystal's structure, with its cell estimated from like compounds, by learned potentials and a fit to DFT's volumes"}, "ground_state": {"method": "r²SCAN+rVV10", "program": "dft", "energy_above_hull_meV_per_atom": 11, "magnetic_order": "none"}, "notes_on_the_results": {"notes": ["Every transition is moved up by 0.45 eV, which makes the least direct gap 2.37 eV, as in HSE06. The band gap in HSE06 is 1.39 eV, and without phonons nothing is absorbed between the two.", "The transition across r²SCAN+rVV10's least direct gap, at L, is forbidden or nearly so: its Kane energy 2|p|²/m is under 0.01 eV. The first transition at that point whose mean Kane energy is 1 eV or more lies 0.12 eV higher.", "Up to 9 eV, the mean ε₂, smoothed by 0.1 eV, has peaks of 11 at 3.4 eV and 6.5 at 7.3 eV.", "The index rises by 0.8840 from 656 to 486 nm, for an Abbe number of 2.2, which doesn't count, since the crystal absorbs at or near those wavelengths.", "Sunlight (AM1.5G) offers 33.3 mA/cm² above the band gap of 1.39 eV, of which a film 500 nm thick on a mirror, with no reflection at its front, absorbs 7.7 by direct transitions. With only the radiative loss of a perfect absorber with that gap, a film's efficiency would be 7.5%. With so indirect a gap a real film also absorbs with a phonon's help, as silicon does, and could be far more efficient.", "Spin–orbit coupling, which is left out, narrows the least direct gap by 0.63 eV, and may move the onsets by as much. The absorption at 589 nm could then be much stronger. A solar cell's efficiency could be far from this one."]}, "run_times": {"this_property": ["HSE06 single point with band energies (10 atoms, 3×3×3 k-mesh, bands at 3 k-points): 33 s on 32 vCPUs (Intel Xeon).", "r²SCAN+rVV10 single point with independent-particle optics, 2 runs (10 atoms, 4×4×4 k-mesh): 60 s (1 k-point for the optics, 24 empty bands) and 5.9 min (72 empty bands, k·p interpolation between the k-points) on 4 vCPUs (Intel Xeon).", "Together these used 45 vCPU-minutes."]}}